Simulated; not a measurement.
{"formula": "Fe7Sb10O18Cl8", "space_group": "P-1", "property": "magnetic ground state among collinear orders", "method": {"name": "r²SCAN+U+rVV10 (U = 2.5 eV on Fe)", "program": "dft", "known_error": "On oxides and halides with a U in our tests, it told rightly whether a magnet has a net moment or is an antiferromagnet in 158 of 184, missed measured ordered moments by 0.3 μB on average, and gave an order to 10 of 11 that really have none. Its competing phases and elements may have used any of our builds. Put on one zero, their energies agreed within 0.13 meV per atom in nine of ten, but about one magnetic run in fifty ended in another state."}, "notes": ["The moments are spins alone, and a site's is that within a sphere whose radius is about 0.4 of its atom's shortest bond.", "A label such as Fe1 counts that element's sites, in the structure's order.", "The values with spin–orbit coupling rest on a further run, with no atom moved and the spins started along c. All the others leave it out.", "In our tests on oxides, the gap in r²SCAN with a U missed measured ones by 0.5 eV on average, and was about as often too wide as too narrow."], "caution": "Some of these results are doubtful; see the notes after them.", "structure": {"cell": {"a": 9.662, "b": 9.853, "c": 9.884, "alpha": 72.37, "beta": 63.73, "gamma": 65.47}, "sites": [["Fe", "1a", 0, 0, 0], ["Fe", "2i", 0.0179, 0.863, 0.6426], ["Fe", "2i", 0.3384, 0.5871, 0.4691], ["Fe", "2i", 0.3538, 0.7064, 0.7326], ["Sb", "2i", 0.0194, 0.7627, 0.3276], ["Sb", "2i", 0.2974, 0.3442, 0.7962], ["Sb", "2i", 0.3254, 0.481, 0.0921], ["Sb", "2i", 0.3317, 0.9756, 0.4237], ["Sb", "2i", 0.3415, 0.8722, 0.1268], ["O", "2i", 0.0659, 0.0787, 0.5465], ["O", "2i", 0.104, 0.9039, 0.1449], ["O", "2i", 0.2242, 0.0274, 0.2694], ["O", "2i", 0.262, 0.705, 0.2945], ["O", "2i", 0.2658, 0.7972, 0.5564], ["O", "2i", 0.3585, 0.3473, 0.9634], ["O", "2i", 0.4003, 0.4957, 0.6584], ["O", "2i", 0.4398, 0.6146, 0.9128], ["O", "2i", 0.4911, 0.8226, 0.2574], ["Cl", "2i", 0.0294, 0.6093, 0.6354], ["Cl", "2i", 0.0702, 0.7244, 0.9244], ["Cl", "2i", 0.2747, 0.9841, 0.777], ["Cl", "2i", 0.359, 0.3237, 0.4417]], "relaxed_in": "r²SCAN+U+rVV10 (U = 2.5 eV on Fe)", "starting_structure": "a measured one from the Crystallography Open Database"}, "values": {"magnetic_order": "ferrimagnetic", "kind_of_order_is_decided_in_this_method": false, "net_moment_μB_per_formula_unit": 4.0, "magnetisation_T": 0.061, "site_moments_μB": {"Fe1": -3.26, "Fe2": 3.38, "Fe3": 3.4, "Fe4": -3.44, "O1": 0.05, "O2": -0.03, "O7": 0.04, "Cl1": 0.05, "Cl2": -0.03, "Cl3": -0.05}, "with_spin_orbit": {"sizes_of_spin_moments_μB": {"Fe": {"from": 3.26, "to": 3.43}}, "net_spin_moment_μB_per_formula_unit": 4.0}, "without_it_on_the_same_k_points": {"sizes_of_spin_moments_μB": {"Fe": {"from": 3.26, "to": 3.44}}, "net_spin_moment_μB_per_formula_unit": 4.0}, "list_of_orders": [{"order": "spins opposed in all of the Fe3–Fe3 pairs at 3.11 Å, all of the Fe3–Fe4 pairs at 3.24 Å, none of the Fe2–Fe2 pairs at 3.30 Å, none of the Fe2–Fe3 pairs at 3.33 Å and half of the Fe2–Fe4 pairs at 6.83 Å", "energy_meV_per_magnetic_atom": -2.9}, {"order": "spins opposed in all of the Fe3–Fe3 pairs at 3.11 Å, all of the Fe3–Fe4 pairs at 3.24 Å, none of the Fe2–Fe2 pairs at 3.30 Å, none of the Fe2–Fe3 pairs at 3.33 Å and none of the Fe2–Fe4 pairs at 6.83 Å", "energy_meV_per_magnetic_atom": -2.7}, {"order": "spins opposed in none of the Fe3–Fe3 pairs at 3.11 Å, all of the Fe3–Fe4 pairs at 3.24 Å, none of the Fe2–Fe2 pairs at 3.30 Å, none of the Fe2–Fe3 pairs at 3.33 Å and half of the Fe2–Fe4 pairs at 6.83 Å", "energy_meV_per_magnetic_atom": -2.6}, {"order": "the ground state's order (spins opposed in none of the Fe3–Fe3 pairs at 3.11 Å, all of the Fe3–Fe4 pairs at 3.24 Å, none of the Fe2–Fe2 pairs at 3.30 Å, none of the Fe2–Fe3 pairs at 3.33 Å and all of the Fe2–Fe4 pairs at 6.83 Å)", "energy_meV_per_magnetic_atom": -2.6}, {"order": "parallel spins", "energy_meV_per_magnetic_atom": 0}]}, "ground_state": {"method": "r²SCAN+U+rVV10", "program": "dft", "energy_above_hull_meV_per_atom": 0}, "notes_on_the_results": {"notes": ["By their coarse meshes of k-points, the list's energies can be several meV off.", "The magnetic order is undecided, since the lowest states are too close to rank with confidence. One of them has opposed spins and no net moment, and the values are for another. Spins are parallel out to 3.11 Å, and opposed in all of the Fe3–Fe4 pairs at 3.24 Å and in none of the Fe2–Fe2 pairs at 3.29 Å.", "No state is clearly lower than this one, of those found from 47 collinear starts. The list's distances and energies, per Fe, are from rougher runs with fewer k-points, on the structure relaxed from parallel spins. With the two compared states relaxed and with the full k-points, this state lies 2.8 meV per Fe below parallel spins. The gap depends on the order: in r²SCAN+U+rVV10 and on the same k-points, another state, with opposed spins and no net moment, has a gap that is 0.09 eV wider. The list leaves out further states, from −2.3 up.", "The electrons with a U may settle in several states, and this is the lowest that a search found in this cell."]}}